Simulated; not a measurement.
{"formula": "CsPuSnI6", "space_group": "P312", "property": "Bader charges", "method": {"name": "r²SCAN+U (U = 1 eV on Pu), with Bader's analysis of the density", "program": "our DFT code", "known_error": "In our tests on over 100 crystals, our DFT code's and VASP's mean charges of an element differed by 0.01 e in the median, and by about 0.3 e at most, in perchlorates, where our DFT code's match a calculation with all the electrons."}, "notes": ["A Bader charge is not an oxidation state: in a salt it's usually smaller, and in an alloy it also counts how the atoms share the space.", "Our own script averages the atoms' charges, and gives any maximum of the density on a bond between two like atoms of a non-metal or metalloid to those atoms.", "The values leave out spin–orbit coupling.", "The remaining notes are on the crystal's structure and ground state.", "r²SCAN+U can choose the wrong magnetic order, or give one to a crystal that really has none."], "caution": "The crystal's structure or ground state is in some doubt; see the notes after the results.", "structure": {"cell": {"a": 8.141, "c": 8.482}, "sites": [["Cs", "1a", 0, 0, 0], ["Pu", "1d", "1/3", "2/3", 0.5], ["Sn", "1f", "2/3", "1/3", 0.5], ["I", "6l", 0.0061, 0.3735, 0.286]], "relaxed_in": "r²SCAN+U (U = 1 eV on Pu)", "starting_structure": "a calculated one from the Alexandria database"}, "values": {"mean_charges_e": {"Cs": 0.86, "Pu": 1.8, "Sn": 1.02, "I": -0.61}, "mean_basin_volumes_Å3": {"Cs": 42.5, "Pu": 23.2, "Sn": 25.5, "I": 55.6}}, "ground_state": {"method": "r²SCAN+U", "program": "our DFT code", "energy_above_hull_meV_per_atom": 13, "magnetic_order": "ferromagnetic", "kind_of_order_is_decided_in_this_method": false}, "notes_on_the_results": {"notes": ["The basins leave out 13% of the cell, where the density is under 0.001 electrons per bohr³.", "The remaining notes are on the crystal's structure and ground state.", "The ground state's moments on plutonium are the spins alone, without the orbital moments that spin–orbit coupling brings. The real moments on plutonium, and their order, may be quite different, or they may vanish.", "The magnetic order is undecided, since the lowest states are too close to rank with confidence. The spins lie 8.1 Å or more apart and hardly couple, so they would be paramagnetic at all but the lowest temperatures.", "The gap depends on the order: in r²SCAN+U and on the same k-points, another state, with opposed spins and no net moment, has a gap that is 0.05 eV wider.", "An order of the f orbitals strains the crystal by up to 0.3% and shifts atoms by up to 0.03 Å, which is averaged out in the structure that is given."]}, "run_times": {"this_property": ["Our DFT code, r²SCAN+U single point with Bader charges (9 atoms, 96 k-points, spin-polarised): 2.5 min on 16 vCPUs (Intel Xeon)."]}}